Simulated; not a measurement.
{"formula": "C17H10FN3O2", "space_group": "P-1", "property": "spin–orbit splittings at the band edges", "method": {"name": "r²SCAN with spin–orbit coupling", "program": "dft", "known_error": "In our tests on 11 semiconductors with no atom heavier than tellurium, r²SCAN's split-off energies were typically 5% under the measured ones (in Carrier and Wei, arXiv:cond-mat/0403409), while its gaps are usually too narrow, and its spin splittings have had only one test against measurement (Sakano et al., arXiv:1205.3005)."}, "notes": ["The bands, and so the gap, were made self-consistent with spin–orbit coupling, with no atom moved.", "The crystal has an inversion, which with time reversal keeps every level twofold, so no band's spins are split.", "Coordinates of k are in the reciprocal axes of the conventional cell.", "The remaining notes are on the crystal's structure and ground state.", "In a crystal of molecules, the gap in r²SCAN+rVV10 was typically 35 to 45% narrower than by G₀W₀ in our tests."], "structure": {"cell": {"a": 5.642, "b": 7.274, "c": 15.568, "alpha": 80.45, "beta": 90, "gamma": 85.94}, "sites": [["C", "2i", 0.0123, 0.0434, 0.1146], ["C", "2i", 0.0069, 0.8533, 0.3537], ["C", "2i", 0.0226, 0.437, 0.2415], ["C", "2i", 0.0282, 0.6763, 0.581], ["C", "2i", 0.0568, 0.4913, 0.1529], ["C", "2i", 0.0833, 0.953, 0.197], ["C", "2i", 0.0697, 0.0494, 0.7322], ["C", "2i", 0.1056, 0.1552, 0.5673], ["C", "2i", 0.1268, 0.4066, 0.8968], ["C", "2i", 0.189, 0.2683, 0.377], ["C", "2i", 0.189, 0.5134, 0.7183], ["C", "2i", 0.2096, 0.5717, 0.6271], ["C", "2i", 0.214, 0.8691, 0.8957], ["C", "2i", 0.2966, 0.958, 0.7453], ["C", "2i", 0.3404, 0.3565, 0.8584], ["C", "2i", 0.3695, 0.8672, 0.8274], ["C", "2i", 0.3706, 0.4077, 0.7699], ["H", "2i", 0.1298, 0.0459, 0.0594], ["H", "2i", 0.102, 0.3644, 0.966], ["H", "2i", 0.2243, 0.4545, 0.124], ["H", "2i", 0.26, 0.8846, 0.207], ["H", "2i", 0.2727, 0.0955, 0.5476], ["H", "2i", 0.3702, 0.5326, 0.5943], ["H", "2i", 0.4177, 0.9563, 0.6913], ["H", "2i", 0.4807, 0.2752, 0.8981], ["H", "2i", 0.4558, 0.2043, 0.1621], ["H", "2i", 0.4683, 0.6327, 0.2623], ["O", "2i", 0.202, 0.3321, 0.2891], ["O", "2i", 0.3585, 0.1721, 0.4113], ["N", "2i", 0.0461, 0.7342, 0.4903], ["N", "2i", 0.2174, 0.7477, 0.367], ["N", "2i", 0.2424, 0.6755, 0.4487], ["F", "2i", 0.2858, 0.7791, 0.9759]], "relaxed_in": "r²SCAN+rVV10", "starting_structure": "a measured one from the Crystallography Open Database"}, "values": {"r²SCAN_gap_without_the_coupling_eV": 2.44, "r²SCAN_gap_with_the_coupling_eV": 2.44, "valence_top_at": "zone-boundary point k = (0.5, 0, 0)", "conduction_bottom_at": "near k = (0.5, 0.17, 0.29)", "valence_spin_splitting_meV": 0, "valence_spin_splitting_coefficient_α_eV_Å": 0, "conduction_spin_splitting_meV": 0, "conduction_spin_splitting_coefficient_α_eV_Å": 0}, "ground_state": {"method": "r²SCAN+rVV10", "program": "dft", "energy_above_hull_meV_per_atom": 315, "magnetic_order": "none"}, "notes_on_the_results": {"notes": ["Without the coupling, neither edge is a threefold level that lies clear of the other bands, so no split-off energy is given.", "The remaining notes are on the crystal's structure and ground state.", "Its volume ends 7% smaller than in the measured structure from which it began. The calculation leaves out thermal and zero-point expansion."]}, "run_times": {"this_property": ["r²SCAN single point, 2 runs (66 atoms): 6 s (18 k-points) and 19 s (70 k-points) on 16 vCPUs (AMD EPYC).", "r²SCAN single point with band energies, 2 runs (66 atoms, 18 k-points): 10 s (bands at 22 k-points) and 28 s (bands at 72 k-points) on 16 vCPUs (AMD EPYC).", "r²SCAN+SOC single point with band energies (66 atoms, 18 k-points, with a search for the band edges over many further k-points): 38 s on 16 vCPUs (AMD EPYC).", "Together these used 27 vCPU-minutes."]}}